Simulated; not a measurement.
{"formula": "Sc6GaP2Se3", "space_group": "C2/m", "property": "plasma frequency and Fermi velocity", "method": {"name": "r²SCAN", "program": "The DFT code and BoltzTraP2 26.3.1", "known_error": "In our tests on 28 metals, its plasma frequencies missed the measured ones by 13% in the median and were mostly too high, most of all in the magnets Fe and FeSn, at 1.7 and 2.6 times the measured."}, "notes": ["BoltzTraP2 interpolated the bands from 614 irreducible k-points. The sums over the Fermi surface are at 300 K, without spin–orbit coupling. The plasma frequency is Drude's, unscreened. All electrons are taken to have one mean free path λ, which isn't calculated. Correlations that make electrons heavier are left out."], "structure": {"cell": {"a": 16.827, "b": 3.779, "c": 7.793, "beta": 104.2}, "sites": [["Sc", "4i", 0.1641, 0, 0.0959], ["Sc", "4i", 0.1729, 0, 0.5703], ["Sc", "4i", 0.4965, 0, 0.7515], ["Ga", "2a", 0, 0, 0], ["P", "4i", 0.3331, 0, 0.6654], ["Se", "2c", 0, 0, 0.5], ["Se", "4i", 0.3322, 0, 0.169]], "relaxed_in": "r²SCAN", "starting_structure": "a calculated one from the Alexandria database"}, "values": {"plasma_frequency_eV": 2.96, "rms_fermi_velocity_1e5_m_per_s": 4.68, "resistivity_times_mean_free_path_1e-16_ohm_m2": 28.2, "lowest_plasma_frequency_eV": 2.55, "highest_plasma_frequency_eV": 3.16, "resistivity_times_mean_free_path_along_best_axis_1e-16_ohm_m2": 25.2, "resistivity_times_mean_free_path_along_worst_axis_1e-16_ohm_m2": 35.7}, "ground_state": {"method": "r²SCAN", "program": "dft", "energy_above_hull_meV_per_atom": 49, "magnetic_order": "none"}, "notes_on_the_results": {"notes": ["The plasma frequency is 3.16 eV at 20° from [101], 3.14 along b and 2.55 at 21° from [10−1], with a root mean square of 2.96. On their own k-mesh, these sums have 0.31 states per eV and atom at the Fermi level.", "The resistivity times λ is 25.2 × 10⁻¹⁶ Ω m² along b, 25.8 at 26° from the normal to the ab plane and 35.7 at 4° from [10−1], with a harmonic mean of 28.2."]}, "run_times": {"this_property": ["r²SCAN single point with band energies, 5 runs (12 atoms, 192 k-points): from 15 s (bands at 86 k-points) to 28 s (bands at 614 k-points) on 16 vCPUs (AMD EPYC), summing to 1.7 min.", "BoltzTraP2, band interpolation and Boltzmann transport, 3 runs (12 atoms, 5 bands): from 3 s (86 irreducible k-points) to 4 s (614 irreducible k-points) on 4 vCPUs (Intel Xeon), summing to 10 s.", "Together these used 28 vCPU-minutes."]}}